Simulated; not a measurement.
{"formula": "AgMgGaSe3", "space_group": "Cm", "property": "large polarons", "method": {"name": "r²SCAN+rVV10, by Fröhlich's model and Feynman's solution of it, from the band masses, the Born charges and the vibrations at Γ, with the response to a field in r²SCAN", "program": "dft", "known_error": "In our tests on six simple semiconductors and halides, the electrons' coupling lay within 20% of the value that follows from measurements in five (listed by Devreese, arXiv:cond-mat/0004497) and was half of it in CuCl (whose measured phonon we took from memory), and holes, edges of d or f bands and compounds of Pb, Bi or Po weren't tested."}, "notes": ["Spin–orbit coupling is left out. Where an edge is made of the levels of Se, other than s levels, it can change that carrier's mass severalfold, and the other values change with the mass.", "Masses are in electron masses, at the polar phonons' energy from each band edge, and α is the Fröhlich coupling. The model leaves out short-range forces, which can trap a carrier whatever its α.", "Here k is in the reciprocal vectors of the cell that is given.", "The remaining notes are on the crystal's structure and ground state.", "r²SCAN+rVV10 puts Cu's and Ag's filled d levels too high, so such a compound's gap is typically 0.6 to 1.1 eV too narrow, and can close."], "caution": "Some of these results are doubtful; see the notes after them.", "values": {"electron_frohlich_coupling": 0.373, "electron_polaron_binding_meV": 12, "electron_polaron_mass_m_e": 0.16, "hole_frohlich_coupling": 1.07, "hole_polaron_binding_meV": 35, "hole_polaron_mass_m_e": 1.2, "mean_longitudinal_polar_phonon_meV": 31}, "structure": {"cell": {"a": 13.7, "b": 4.051, "c": 6.013, "beta": 115.65}, "sites": [["Ag", "2a", 0, 0, 0], ["Mg", "2a", 0.3271, 0, 0.3167], ["Ga", "2a", 0.6588, 0, 0.6695], ["Se", "2a", 0.1665, 0, 0.4377], ["Se", "2a", 0.4977, 0, 0.7179], ["Se", "2a", 0.8182, 0, 0.0538]], "relaxed_in": "r²SCAN+rVV10", "starting_structure": "a calculated one, made by putting other elements into a structure from the Materials Project or the Crystallography Open Database and relaxing it with the learned potential PET-OMat"}, "ground_state": {"method": "r²SCAN+rVV10", "program": "dft", "energy_above_hull_meV_per_atom": 37, "magnetic_order": "none"}, "notes_on_the_results": {"notes": ["ε∞ is 6.31 and ε₀ is 8.93, and 1/ε∞ − 1/ε₀, as a mean over directions, is 0.0463. The longitudinal polar modes that screen most lie between 19 and 41 meV.", "Electrons, at Γ: the conductivity mass is 0.15, and α uses ⟨√m⟩² = 0.15. Summed over the polar modes, α is 0.37, and with a mean phonon of 32 meV the length √(ħ/2mω) is 28.5 Å. The polaron is bound by 11.8 meV, and its mass is 0.16.", "Holes, at the zone-boundary point k = (1, 0, 0): the conductivity mass is 0.84, and α uses ⟨√m⟩² = 1.3. Summed over the polar modes, α is 1.07, and with a mean phonon of 32 meV the length √(ħ/2mω) is 9.6 Å. The polaron is bound by 34.6 meV, and its mass is 1.2. With the band's anisotropy, the coupling is taken to add to the polaron's mass as α = 1.66 would in a round band. By direction and band, the masses run from about 0.33 to 5.7 or more, so one mass stands for them only roughly.", "With so narrow a calculated gap, ε∞ and a light band's mass can be far off, and the polarons' values with them."]}, "run_times": {"this_property": ["r²SCAN+rVV10 finite-difference Γ-point phonons with their ground state (6 atoms, 144 k-points): 7 s on one H100 GPU.", "r²SCAN DFPT permittivity and Born charges with their ground state (6 atoms, 144 k-points, further k-points of its own for the field's response): 74 s on 4 vCPUs (AMD EPYC).", "r²SCAN+rVV10 single point with band energies, 2 runs (6 atoms, 144 k-points, bands at 105 k-points): 19 s each on 4 vCPUs (AMD EPYC).", "Together these used 7.5 vCPU-minutes and 7 s of an H100."]}}